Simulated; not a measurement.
{"material": "amorphous Ge₁₆Se₅₄S₃₀", "nominal_atomic_percent": {"Ge": 16.0, "S": 30.0, "Se": 54.0}, "how_its_cells_were_made": "A learned potential (a NEP) cooled 6 melts of about 100 atoms (starting temperature 1200 K) at 0.7 K/ps, under 0.3 GPa, and another, PET-MAD, annealed them. VASP, in r²SCAN+rVV10 without spin, then relaxed each glass's atoms and volume at 0 K. The melts were cooled under a load, which was chosen to bring six trial glasses near their measured densities. So fast a quench leaves more disorder than a real glass has, and the composition may really crystallise or unmix.", "cell": "Number 4 of 6. One cell's values scatter about the glass's.", "atoms_in_the_cell": {"Ge": 16, "S": 30, "Se": 54}, "structure": {"method": "A learned potential's quench, last relaxed in r²SCAN+rVV10 by our DFT code.", "cubic_cell_side_angstrom": 14.406, "positions_angstrom": {"Ge": [[10.85, 5.22, 9.24], [5.0, 12.23, 3.39], [7.46, 4.42, 8.9], [9.79, 14.29, 12.16], [11.78, 12.65, 9.8], [9.89, 2.37, 7.4], [9.21, 5.66, 6.12], [7.51, 9.82, 11.24], [10.96, 2.08, 13.91], [10.0, 9.27, 13.7], [0.7, 12.72, 8.23], [1.73, 8.36, 11.36], [0.01, 6.07, 9.55], [2.56, 1.3, 8.71], [4.57, 8.72, 9.05], [2.56, 11.78, 0.84]], "S": [[5.03, 13.44, 5.28], [7.19, 5.75, 7.09], [11.19, 7.44, 14.26], [14.4, 5.5, 7.37], [12.36, 11.93, 11.81], [2.13, 12.41, 9.96], [5.55, 11.95, 8.52], [0.7, 8.22, 9.39], [10.01, 5.98, 13.43], [3.08, 7.68, 6.07], [0.44, 12.46, 0.3], [13.29, 13.88, 8.72], [11.51, 3.14, 8.73], [2.96, 12.9, 2.74], [8.91, 5.28, 10.36], [2.55, 3.35, 7.79], [10.86, 5.8, 3.16], [14.3, 3.1, 2.04], [6.01, 5.37, 13.21], [1.88, 3.15, 2.48], [4.73, 0.88, 9.02], [5.38, 3.43, 13.58], [3.91, 8.84, 11.19], [11.55, 9.97, 2.31], [11.67, 0.03, 13.36], [8.55, 12.62, 13.0], [10.06, 14.06, 9.95], [6.82, 5.93, 0.6], [7.95, 9.45, 0.19], [12.33, 5.15, 4.33]], "Se": [[13.71, 9.52, 2.39], [14.12, 6.55, 4.23], [9.81, 9.31, 11.34], [1.26, 6.39, 12.58], [12.69, 3.66, 13.35], [8.94, 0.68, 2.03], [11.28, 10.63, 8.59], [5.06, 9.91, 3.95], [11.53, 13.09, 3.72], [10.84, 6.72, 7.43], [9.32, 7.09, 4.23], [12.37, 6.15, 10.79], [0.26, 10.76, 6.94], [5.37, 13.86, 0.23], [0.02, 13.98, 1.82], [4.79, 9.2, 1.73], [1.76, 14.4, 6.91], [8.82, 4.97, 0.6], [3.74, 6.76, 8.02], [11.18, 11.03, 0.39], [4.01, 10.6, 7.66], [10.69, 2.25, 1.86], [10.42, 0.14, 6.82], [7.79, 2.15, 8.41], [2.48, 9.42, 1.27], [13.86, 12.77, 3.75], [1.67, 4.92, 10.79], [7.33, 11.67, 7.27], [5.28, 4.42, 9.85], [4.21, 12.12, 13.58], [6.58, 8.64, 13.08], [1.23, 13.63, 11.51], [5.14, 2.22, 10.73], [14.07, 7.22, 2.01], [3.07, 6.03, 4.66], [14.32, 2.31, 14.31], [6.94, 8.6, 9.27], [8.96, 2.07, 12.6], [3.16, 3.41, 13.63], [12.38, 11.12, 6.57], [7.14, 13.59, 5.84], [0.34, 3.35, 7.3], [2.66, 4.71, 1.12], [13.36, 10.12, 10.91], [7.1, 2.04, 1.39], [9.72, 3.47, 5.32], [1.31, 1.5, 10.7], [11.46, 0.78, 4.76], [7.1, 12.2, 11.36], [5.25, 5.85, 3.74], [6.69, 12.66, 1.77], [6.14, 3.88, 4.63], [0.6, 9.97, 12.68], [5.58, 2.13, 3.17]]}}, "density": {"method": "The volume that VASP's r²SCAN+rVV10 gave after the learned potential's quench.", "known_error": "It was about 4% under the measured density in 32 chalcogenide glasses and films.", "g_per_cm3": 3.55}, "thermal_conductivity": {"method": "Calculated by the harmonic theory of Allen and Feldman, in r²SCAN+rVV10 without spin, by our plane-wave PAW DFT code. That relaxed the cell's atoms again at its volume, to 0.003 eV/Å, and found its force constants by perturbation theory, at 300 eV and Γ. They were interpolated to 4×4×4 wavevectors, with the long-ranged forces of the Born charges. A mode's diffusivity sums its couplings to the others by the heat flux, and we gave that sum's delta function a Gaussian's standard deviation of 0.45 meV, which is four spacings of the lower half of the modes. The modes have Bose–Einstein statistics, and the structure is frozen at every temperature. Anharmonicity, the long free paths of sound waves, any electrons' heat and a film's interfaces are left out.", "known_error": "It usually reads low, and it failed its check on changes. For about 35 chalcogenide glasses and films at room temperature, it gave a median of about 0.75 of the measured value, and 0.6 to 1.15 for eight in ten. Most bulk selenides read about 0.7, as did Ge₂Sb₂Te₅, the best-measured film, while one laboratory's films and two Te-rich glasses mostly read high. It followed the changes among bulk Ge–Ga–Se glasses, but among like tellurides it did worse than assuming none. Other temperatures are unchecked, and many such glasses soften or crystallise below 600 K.", "at_300_k_w_per_m_k": 0.123, "along_x_y_and_z_at_300_k_w_per_m_k": [0.15, 0.113, 0.106], "by_temperature_w_per_m_k": {"100 K": 0.111, "150 K": 0.118, "200 K": 0.121, "250 K": 0.122, "300 K": 0.123, "400 K": 0.124, "500 K": 0.125, "600 K": 0.125}}, "dielectric_response": {"method": "Perturbation theory in r²SCAN+rVV10 by our DFT code, on one shifted k-point, with the ions' part from the harmonic modes at Γ. One soft mode can dominate that part in a cell.", "known_error": "These weren't checked against measurements, and defect levels in a quenched cell's gap can inflate them. In 99 chalcogenide cells the electronic constant was a median 6% above that of a method in VASP, and the static one 9%.", "electronic_dielectric_constant": 5.6, "static_dielectric_constant": 6.77, "mean_born_charges_e": {"Ge": 2.38, "S": -0.77, "Se": -0.28}}, "run_times": ["r²SCAN+rVV10 relaxation, perturbation theory with a field and Allen–Feldman sums in our DFT code (100 atoms): 966 s on 16 vCPUs (AMD EPYC)."]}